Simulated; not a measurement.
{"formula": "MgTa4Se8", "space_group": "C2/m", "property": "Bader charges", "method": {"name": "r²SCAN, with Bader's analysis of the density", "program": "our DFT code", "known_error": "In our tests on over 100 crystals, our DFT code's and VASP's mean charges of an element differed by 0.01 e in the median, and by about 0.3 e at most, in perchlorates, where our DFT code's match a calculation with all the electrons."}, "notes": ["Sites are numbered by element in the order of the structure's list, and are given only where an element's atoms differ by 0.05 e or more.", "A Bader charge is not an oxidation state: in a salt it's usually smaller, and in an alloy it also counts how the atoms share the space.", "Our own script averages the atoms' charges, and gives any maximum of the density on a bond between two like atoms of a non-metal or metalloid to those atoms.", "The values leave out spin–orbit coupling.", "The remaining notes are on the crystal's structure and ground state.", "The ground state's two gaps alone don't show whether spin–orbit coupling has inverted the bands.", "r²SCAN can choose the wrong magnetic order, or give one to a crystal that really has none."], "caution": "The crystal's structure or ground state is in some doubt; see the notes after the results.", "values": {"mean_charges_e": {"Mg": 1.68, "Ta": 1.56, "Se": -0.99}, "charges_of_unlike_sites_e": {"Ta1": 1.47, "Ta2": 1.65, "Se1": -1.08, "Se2": -0.83, "Se3": -1.02}, "mean_basin_volumes_Å3": {"Mg": 6.2, "Ta": 14.0, "Se": 28.3}}, "structure": {"cell": {"a": 12.268, "b": 7.215, "c": 8.67, "beta": 131.26}, "sites": [["Mg", "2a", 0, 0, 0], ["Ta", "4h", 0, 0.3005, 0.5], ["Ta", "4i", 0.2834, 0, 0.5104], ["Se", "4i", 0.007, 0, 0.6999], ["Se", "4i", 0.443, 0, 0.2076], ["Se", "8j", 0.2183, 0.255, 0.2558]], "relaxed_in": "r²SCAN", "starting_structure": "a calculated one from the Alexandria database"}, "ground_state": {"method": "r²SCAN", "program": "our DFT code", "energy_above_hull_meV_per_atom": 52, "magnetic_order": "antiferromagnetic"}, "notes_on_the_results": {"notes": ["The remaining notes are on the crystal's structure and ground state.", "The crystal lies 52 meV per atom above another structure of this formula, one built by analogy with a form of MnNb₄Se₈, in space group P6_3/mmc.", "Only some starts reach its moments, and DFT often gives such a metal moments that the real one lacks, so this one's may not be real.", "In r²SCAN, a gap as narrow as this crystal's is often half the real one, or less."]}, "run_times": {"this_property": ["Our DFT code, r²SCAN single point with Bader charges (13 atoms, 320 k-points, spin-polarised): 4.5 min on 16 vCPUs (Intel Xeon)."]}}